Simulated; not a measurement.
{"formula": "NiAsSe", "space_group": "P2_13", "property": "surface energy and work function", "of": {"face": "(1 1 0)", "terminations": ["Ni2AsSe, with 2 As at 1.02 Å beneath it as cut", "2 Se, with Ni2AsSe at 1.04 Å beneath it as cut"]}, "method": {"name": "r²SCAN on a slab", "program": "dft", "known_error": "In our r²SCAN tests, work functions were 0.2 eV too low on average and up to 0.7 (37 faces of 16 crystals), and five elements' mean surface energies within 21% of measurement; compounds' are untested."}, "notes": ["The slab has no spin, so any moment that Ni would take up at the face is left out.", "The surface stress is rough: in our test on one face of a metal, it went from 0.8 to 1.9 N/m with the mesh and the thickness.", "The cut breaks 10.4 Ni–Se (2.45 Å), 4.1 Ni–As (2.41 Å) and 2.1 As–Se (2.45 Å) bonds per nm², for the two new faces together.", "The slab's two sides differ, so its energy and stress are their means, and any pair of numbers is in the order of the terminations.", "The slab is bare and stoichiometric. A learned potential (PET-OMat) chose its cut and starting positions, from which r²SCAN relaxed it, with its middle held. A reconstruction may have been missed, and no other thickness was tried."], "values": {"mean_surface_energy_J_per_m2": 0.93, "work_function_eV": [4.84, 5.18], "mean_tensile_surface_stress_averaged_over_directions_N_per_m": 1.3, "outer_atoms_move_out_from_slab_middle_A": [{"Ni": {"least": -0.42, "greatest": -0.31}, "Se": 0.05, "As": -0.09}, {"Se": -0.05}]}, "structure": {"cell": {"a": 5.843}, "sites": [["Ni", "4a", 0.0041, 0.0041, 0.0041], ["As", "4a", 0.6218, 0.6218, 0.6218], ["Se", "4a", 0.3795, 0.3795, 0.3795]], "relaxed_in": "r²SCAN", "starting_structure": "a measured one from the Crystallography Open Database", "slab": {"atoms": 36, "thickness_A": 12.4, "surface_cell": {"a": 5.84, "b": 8.26, "gamma": 90.0}}}, "ground_state": {"method": "r²SCAN", "program": "dft", "energy_above_hull_meV_per_atom": 0, "magnetic_order": "none"}, "notes_on_the_results": {"notes": ["Another cut of this face gives 0.88 J/m²."]}, "run_times": {"this_property": ["The learned potential PET-OMat, first guess at the structure, which DFT may not use (12 atoms): 10 s on 4 vCPUs (AMD EPYC).", "The learned potential PET-OMat, screening and relaxations of candidate slabs, 3 runs (at most 112 atoms): from 78 s (1 face) to 4.2 min (8 faces) on 16 vCPUs (AMD EPYC), summing to 7.5 min.", "r²SCAN relaxation in a fixed cell, 6 runs (cell with vacuum): from 59 s (24 atoms, 49 k-points, 6 steps) to 4.4 min (96 atoms, 12 k-points, 6 steps) on 16 vCPUs (AMD EPYC), summing to 14 min.", "r²SCAN single point, 11 runs: from 35 s (12 atoms, 1,200 k-points) to 3.0 min (96 atoms, 25 k-points, cell with vacuum) on 16 vCPUs (AMD EPYC), summing to 16 min.", "Together these used 10 vCPU-hours.", "These runs were for 6 cuts of its faces together."]}}